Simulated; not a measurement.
{"formula": "Sr2CaRh3O8", "space_group": "R3m", "property": "Bader charges", "method": {"name": "r²SCAN, with Bader's analysis of the density", "program": "our DFT code", "known_error": "In our tests on over 100 crystals, our DFT code's and VASP's mean charges of an element differed by 0.01 e in the median, and by about 0.3 e at most, in perchlorates, where our DFT code's match a calculation with all the electrons."}, "notes": ["Sites are numbered by element in the order of the structure's list, and are given only where an element's atoms differ by 0.05 e or more.", "A Bader charge is not an oxidation state: in a salt it's usually smaller, and in an alloy it also counts how the atoms share the space.", "Our own script averages the atoms' charges, and gives any maximum of the density on a bond between two like atoms of a non-metal or metalloid to those atoms.", "The remaining notes are on the crystal's structure and ground state.", "r²SCAN can choose the wrong magnetic order, or give one to a crystal that really has none."], "caution": "The crystal's structure or ground state is in some doubt; see the notes after the results.", "values": {"mean_charges_e": {"Sr": 1.57, "Ca": 1.57, "Rh": 1.39, "O": -1.11}, "charges_of_unlike_sites_e": {"O1": -1.02, "O2": -1.06, "O3": -1.11, "O4": -1.16}, "mean_basin_volumes_Å3": {"Sr": 17.7, "Ca": 14.6, "Rh": 12.8, "O": 13.4}}, "structure": {"cell": {"a": 6.434, "c": 16.354}, "sites": [["Sr", "3a", 0, 0, 0], ["Sr", "3a", 0, 0, 0.3805], ["Ca", "3a", 0, 0, 0.6154], ["Rh", "9b", 0.1674, 0.8326, 0.8345], ["O", "3a", 0, 0, 0.2294], ["O", "3a", 0, 0, 0.7698], ["O", "9b", 0.1477, 0.8523, 0.1075], ["O", "9b", 0.1806, 0.8194, 0.5628]], "relaxed_in": "r²SCAN", "starting_structure": "a calculated one from the Alexandria database"}, "ground_state": {"method": "r²SCAN", "program": "our DFT code", "energy_above_hull_meV_per_atom": 128, "magnetic_order": "antiferromagnetic"}, "notes_on_the_results": {"notes": ["The remaining notes are on the crystal's structure and ground state.", "In r²SCAN, a gap as narrow as this crystal's is often half the real one, or less."]}, "run_times": {"this_property": ["Our DFT code, r²SCAN single point with Bader charges (28 atoms, 256 k-points, spin-polarised): 48 s on 16 vCPUs (AMD EPYC)."]}}